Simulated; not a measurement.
{"formula": "KNO3", "space_group": "Pnma", "property": "the electronic and static permittivities, Born charges and optical vibrations at Γ", "method": {"name": "the dielectric response, starting from the crystal as relaxed in B3LYP", "program": "our DFT code", "run_in": "B3LYP", "as_run": ["Our DFT code calculated the response to a field and the vibrations at Γ by perturbation theory in B3LYP, for the relaxed crystal. The force constants come from a coarser k-mesh than usual, and are corrected by the change that r²SCAN shows between the two."], "by_quantity": ["birefringence: B3LYP, of the electrons alone, at long wavelengths; in size", "refractive index: B3LYP, of the electrons alone, at long wavelengths"], "in_general": "Perturbation theory gives the electronic permittivity and, except in most magnets, the Born charges. Where it can't take the ground state's functional, another stands in. Harmonic vibrations give the ions' part. Against measurements, r²SCAN's electronic permittivity was typically 5% off (HSE06's 2%), at worst 31% high or 66% low, and the top frequency 3%. Across 120 crystals, r²SCAN's static permittivity was typically 4% off below 20, and 21% above. Our DFT code gives the electrons' response and force constants. A repeat uses VASP. Our own scripts take slopes where runs give only forces or Berry phases, impose symmetry and sum rules, find the modes, and apply Gonze and Lee's formulas."}, "notes": ["Our DFT code calculated the response to a field and the vibrations at Γ by perturbation theory in B3LYP, for the relaxed crystal. The force constants come from a coarser k-mesh than usual, and are corrected by the change that r²SCAN shows between the two."], "values": {"electronic_permittivity": 1.98, "static_permittivity": 4.7, "refractive_index": 1.406, "birefringence": 0.151, "lowest_optical_vibration_at_Γ_in_cm⁻¹": 54, "highest_vibration_at_Γ_without_the_longitudinal_shift_in_cm⁻¹": 1472, "highest_vibration_at_Γ_with_the_longitudinal_shift_in_cm⁻¹": 1477}, "structure": {"cell": {"a": 6.64, "b": 5.471, "c": 9.279}, "sites": [["K", "4c", 0.2458, 0.25, 0.0833], ["N", "4c", 0.0807, 0.25, 0.746], ["O", "4c", 0.0837, 0.25, 0.6113], ["O", "8d", 0.0812, 0.0521, 0.8134]], "relaxed_in": "B3LYP", "starting_structure": "a measured one from the Crystallography Open Database"}, "notes_on_the_results": {"notes": ["Electronic permittivity ε∞, with the ions held: 1.70 along a, 2.12 along b and 2.11 along c, with a mean of 1.98. Well below the gap and above the vibrations, the mean gives a refractive index of 1.406, and the birefringence is 0.151.", "Born charges in e, as means over directions: K +1.18, N +1.76 (principal values +0.24, +2.50 and +2.52), O1 −0.98 (principal values −1.79, −0.70 and −0.45), O2 −0.98 (principal values −1.79, −0.70 and −0.45).", "Static permittivity, with the ions free and the cell held: 4.43 along a, 4.93 along b and 4.77 along c, with a mean of 4.71. Of the 2.73 that the ions add to the mean, 0.90 comes from the vibration at 104 cm⁻¹ (kinetic energy 62% K and 29% O), 0.82 from that at 127 cm⁻¹ (59% K and 33% O) and 0.72 from that at 132 cm⁻¹ (59% K and 33% O). The polar vibrations' mean frequency, weighted by what each adds and taken over inverse squares, is 121 cm⁻¹. That leaves out those under 89 cm⁻¹, which together add only 0.09.", "Optical vibrations at Γ, without the longitudinal shift, run from 54 to 1472 cm⁻¹, and number 57. The lowest one's kinetic energy is 58% O, 28% K and 14% N, and the highest one's 71% N and 29% O. With the field that a long polar wave brings, the highest frequency in any direction is 1477 cm⁻¹."]}, "run_times": {"this_calculation": ["Our DFT code, B3LYP DFPT Γ-point phonons with their ground state (20 atoms, 12 k-points): 19 min on 16 vCPUs (AMD EPYC).", "Our DFT code, r²SCAN DFPT Γ-point phonons with their ground state, 2 runs (20 atoms): 12 s (12 k-points) and 66 s (36 k-points) on 16 vCPUs.", "Our DFT code, B3LYP single point (20 atoms, 8 k-points): 17 s on 16 vCPUs (AMD EPYC).", "Our DFT code, B3LYP DFPT permittivity and Born charges with their ground state (20 atoms, 8 k-points): 5.8 min on 16 vCPUs (AMD EPYC).", "Together these used 7.0 vCPU-hours."]}}